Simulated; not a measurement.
{"formula": "La2NiSnO6", "space_group": "P2_1/c", "property": "magnetic ground state among collinear orders", "method": {"name": "r²SCAN+U (U = 2.4 eV on Ni)", "program": "dft", "known_error": "On oxides and halides with a U in our tests, it told rightly whether a magnet has a net moment or is an antiferromagnet in 158 of 184, missed measured ordered moments by 0.3 μB on average, and gave an order to 10 of 11 that really have none. Its competing phases and elements may have used one too. Put on one zero, their energies agreed within 0.13 meV per atom in nine of ten, but about one magnetic run in fifty ended in another state."}, "notes": ["The moments are spins alone, and a site's is that within a sphere whose radius is about 0.4 of its atom's shortest bond.", "A label such as O1 counts that element's sites, in the structure's order.", "The values with spin–orbit coupling rest on a further run, with no atom moved and the spins started along c. All the others leave it out.", "In our tests on oxides of divalent Mn or Ni, the gap in r²SCAN with a U was mostly too narrow, by up to 1.8 eV."], "caution": "Some of these results are doubtful; see the notes after them.", "values": {"magnetic_order": "antiferromagnetic", "kind_of_order_is_decided_in_this_method": true, "net_moment_μB_per_formula_unit": 0.0, "site_moments_μB": {"Ni": [1.71, -1.71], "O1": [0.03, -0.03], "O2": [0.03, -0.03], "O3": [0.03, -0.03]}, "with_spin_orbit": {"sizes_of_spin_moments_μB": {"Ni": 1.71}}, "without_it_on_the_same_k_points": {"sizes_of_spin_moments_μB": {"Ni": 1.71}}, "list_of_orders": [{"order": "the ground state's order (spins opposed in all of the Ni–Ni pairs at 5.63 Å, half at 5.67 Å and all at 5.74 Å)", "energy_meV_per_magnetic_atom": -4.8}, {"order": "spins opposed in none of the Ni–Ni pairs at 5.63 Å, all at 5.67 Å and none at 5.74 Å", "energy_meV_per_magnetic_atom": -4.4}, {"order": "spins opposed in none of the Ni–Ni pairs at 5.63 Å, half at 5.67 Å and all at 5.74 Å", "energy_meV_per_magnetic_atom": -3.9}, {"order": "spins opposed in all of the Ni–Ni pairs at 5.63 Å, none at 5.67 Å and none at 5.74 Å", "energy_meV_per_magnetic_atom": -2.9}, {"order": "parallel spins", "energy_meV_per_magnetic_atom": 0}]}, "structure": {"cell": {"a": 5.632, "b": 5.738, "c": 9.773, "beta": 124.9}, "sites": [["La", "4e", 0.238, 0.0449, 0.7493], ["Ni", "2a", 0, 0, 0], ["Sn", "2d", 0.5, 0, 0.5], ["O", "4e", 0.1593, 0.2043, 0.4516], ["O", "4e", 0.2471, 0.7087, 0.4502], ["O", "4e", 0.3439, 0.0269, 0.2516]], "relaxed_in": "r²SCAN+U (U = 2.4 eV on Ni)", "starting_structure": "a calculated one from the Alexandria database"}, "ground_state": {"method": "r²SCAN+U", "program": "dft", "energy_above_hull_meV_per_atom": 4}, "notes_on_the_results": {"notes": ["By their coarse meshes of k-points, the list's energies can be several meV off.", "Spins are opposed in all of the Ni–Ni pairs at 5.63 Å and in half at 5.67 Å. The spins form alternating (1 1 −1) layers, 4.0 Å apart.", "This is the lowest state found from nine collinear starts. The list's distances and energies, per Ni, are from rougher runs with fewer k-points, on the structure relaxed from parallel spins. With the full k-points, and relaxed only where that promised a gain, this state lies 4.8 meV per Ni below parallel spins. Relaxing this order promised next to no gain, so its structure is the one to which the parallel start relaxed. The list leaves out further states, from −2.9 up."]}}